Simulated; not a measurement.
{"formula": "CsBiNb2O7", "space_group": "Pmc2_1", "property": "effective masses", "method": {"name": "r²SCAN without spin–orbit coupling or phonons, as the bare bands' conductivity masses, averaged over each edge's carriers at 300 K", "program": "The DFT code and BoltzTraP2 26.3.1", "known_error": "We have no test on bands as narrow as its holes', whose masses depend strongly on the functional, and whose real carriers often hop as small polarons, while in our tests the electrons' masses of 12 semiconductors were 8% off HSE06's."}, "notes": ["A carrier's mass is the harmonic mean over directions.", "The distance to the next band is the least at one k-point, among the states within 0.1 eV of the edge.", "Spin–orbit coupling on its heavy atoms can change the masses markedly.", "Values are capped at 50 mₑ. A heavier mass is only rough, and the interpolation's noise can make it far too light.", "Coordinates of k are in the reciprocal axes of the conventional cell."], "caution": "Some of these results are doubtful; see the notes after them.", "values": {"electron_mass_mₑ": 0.9, "electron_masses_by_direction_mₑ": {"along c": 0.53, "along b": 0.69, "along a": "over 50"}, "electron_density_of_states_mass_mₑ": 2.4, "effective_density_of_conduction_states_at_300_K_per_cm3": 9.5e+19, "conduction_bottom_at": "zone-boundary point k = (0.5, 0, 0)", "distance_to_the_next_conduction_band_eV": 0.0, "hole_mass_mₑ": 7.2, "hole_masses_by_direction_mₑ": {"along c": 4.8, "along b": 4.9, "along a": "over 50"}, "hole_density_of_states_mass_mₑ": 10, "effective_density_of_valence_states_at_300_K_per_cm3": 8.3e+20, "valence_top_at": "near k = (0, 0.26, 0)", "distance_to_the_next_valence_band_eV": 0.09}, "structure": {"cell": {"a": 11.539, "b": 5.417, "c": 5.495}, "sites": [["Cs", "2a", 0, 0.2426, 0], ["Bi", "2b", 0.5, 0.223, 0.0585], ["Nb", "4c", 0.2932, 0.2543, 0.4933], ["O", "2b", 0.5, 0.1773, 0.4547], ["O", "4c", 0.1409, 0.2752, 0.4968], ["O", "4c", 0.3169, 0.0547, 0.1737], ["O", "4c", 0.3409, 0.4664, 0.7626]], "relaxed_in": "r²SCAN", "starting_structure": "a calculated one from the Materials Project"}, "ground_state": {"method": "r²SCAN", "program": "dft", "energy_above_hull_meV_per_atom": 0, "magnetic_order": "none"}, "notes_on_the_results": {"notes": ["Electrons, whose edge lies at the zone-boundary point k = (0.5, 0, 0): 0.53 mₑ along c, 0.69 along b and 11000 along a, with a harmonic mean of 0.90. Their density-of-states mass, with all bands and valleys, is 2.43 mₑ. At the edge's own wavevector, the next band lies 0.01 eV higher. Among the states within 0.1 eV of the edge, that vertical distance falls to zero.", "Holes, whose edge lies at a point near k = (0, 0.26, 0): 4.80 mₑ along c, 4.94 along b and 120 along a, with a harmonic mean of 7.16. Their density-of-states mass, with all bands and valleys, is 10.3 mₑ. At the edge's own wavevector, the next band lies 0.29 eV lower. Among the states within 0.1 eV of the edge, that vertical distance falls to about 0.09 eV.", "HSE06 puts the valence top near k = (0.5, 0.5, 0.17), so the holes' masses may differ from these.", "The remaining notes are on the crystal's structure and ground state.", "Without spin–orbit coupling, a wide gap in r²SCAN of an oxide of Bi is typically within about 10% of the measured edge of absorption."]}, "run_times": {"this_property": ["r²SCAN single point with band energies, 5 runs (22 atoms, 36 k-points): from 17 s (bands at 40 k-points) to 75 s (bands at 320 k-points) on 16 vCPUs (AMD EPYC), summing to 3.9 min.", "BoltzTraP2, band interpolation and Boltzmann transport (22 atoms, 6 bands, 480 irreducible k-points): 7 s on 4 vCPUs (AMD EPYC).", "Together these used 63 vCPU-minutes."]}}